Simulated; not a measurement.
{"formula": "ScHfMn4", "space_group": "F-43m", "property": "altermagnetism and spin splitting", "method": {"name": "r²SCAN", "program": "The DFT code and BoltzTraP2 26.3.1", "known_error": "Its classing of a given order agreed with a second analysis for all 137 antiferromagnets in our tests, and r²SCAN overstated the largest splitting by 40% in the one metal that we set against photoemission (Yang et al., arXiv:2405.12575)."}, "notes": ["The remaining notes are on the crystal's structure and ground state.", "r²SCAN can give a metal moments that are too large, or that the real one lacks, and can choose the wrong order.", "r²SCAN's large moments on Mn made several metals' volumes over 5% too large in our tests."], "caution": "The crystal's structure or ground state is in some doubt; see the notes after the results.", "values": {"is_altermagnet": true, "largest_spin_moment_within_a_sphere_μB": 3.08, "wave_type": "d", "mean_splitting_in_the_top_1_eV_of_filled_states_eV": 0.202, "mean_splitting_in_the_bottom_1_eV_of_empty_states_eV": 0.12, "largest_splitting_in_those_filled_states_eV": 0.988, "largest_spin_polarisation_of_a_current_percent": 23, "is_clearly_below_other_sorts_of_order": null, "best_other_order_less_best_altermagnet_meV_per_magnetic_atom": 9.2}, "structure": {"cell": {"a": 7.271}, "sites": [["Sc", "4a", 0, 0, 0], ["Hf", "4c", 0.25, 0.25, 0.25], ["Mn", "16e", 0.6249, 0.6249, 0.6249]], "relaxed_in": "r²SCAN", "starting_structure": "a calculated one from the Alexandria database"}, "ground_state": {"method": "r²SCAN", "program": "dft", "energy_above_hull_meV_per_atom": 38, "magnetic_order": "antiferromagnetic"}, "notes_on_the_results": {"notes": ["In the calculated order, spins are opposed in 2/3 of the Mn–Mn pairs at 2.57 Å. The real crystal's pattern can be another.", "It is an altermagnet, of d-wave type. No translation or inversion takes one spin's atoms to the other's, but a fourfold rotoinversion does. So the two spins' bands are split, with a sign that changes across two surfaces through Γ. Of the orders that were searched, the best that isn't an altermagnet lies 9.2 meV per Mn higher. An order that alternates from cell to cell is no altermagnet. For each of the 3 distinct ways to double the cell, the one that is most like this order was also run, with no atom moved from this order's own relaxed structure. The lowest of those, which alternates across the (100) planes, lies 36 meV per Mn higher. The energy that is given for the best other order counts the lowest of the doubled cells too.", "The splittings leave out spin–orbit coupling, and are between each band and the same band of the other spin at its k-point. A mean splitting is over a mesh of 1,009 k-points that is skewed to keep off the planes where symmetry allows no splitting. The largest splitting found in the top 1 eV of the filled states is 0.99 eV, between −0.65 and +0.34 eV from the Fermi level, at a point near k = (0.58, 0.46, 0.42). Bands are paired in order of energy, which understates a splitting where they cross. By BoltzTraP2, at 300 K and with one relaxation time for both spins, a current is polarised by up to 23%, one way along [0 1 1] and the other way along [0 1 −1]. Here k is in the reciprocal axes of the conventional cell.", "The remaining notes are on the crystal's structure and ground state.", "In its magnetic order, a distortion strains the crystal by up to 2.7%, which is averaged out in the structure that is given."]}, "run_times": {"this_property": ["r²SCAN single point with band energies (6 atoms, 1,024 k-points, bands at 504 k-points, spin-polarised): 35 s on 16 vCPUs (AMD EPYC).", "BoltzTraP2, band interpolation and Boltzmann transport for one spin (6 atoms, 6 bands, 343 irreducible k-points): 4 s on 16 vCPUs (Intel Xeon).", "r²SCAN single point (6 atoms, 8×8×8 k-mesh, spin-polarised): 25 s on 4 vCPUs (AMD EPYC).", "r²SCAN single point, 3 runs (12 atoms, 256 k-points, spin-polarised): 21 to 35 s each on 16 vCPUs (AMD EPYC), summing to 77 s.", "Together these used 33 vCPU-minutes."]}}